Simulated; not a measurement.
{"formula": "SrWON2", "space_group": "Pca2_1", "property": "band gap", "method": {"name": "HSE06, without phonons or spin–orbit coupling, but for the values that name the coupling", "program": "dft", "known_error": "In our tests on 150 semiconductors to which it gave 1 to 4 eV, HSE06 missed the measured gap by 0.3 eV on average, and was up to about 1 eV too narrow in ionic ones."}, "notes": ["The change that spin–orbit coupling makes to the gap is from HSE06 made self-consistent with it.", "Coordinates of k are in the reciprocal axes of the conventional cell."], "structure": {"cell": {"a": 5.558, "b": 5.577, "c": 8.393}, "sites": [["Sr", "4a", 0.2424, 0.2456, 0], ["W", "4a", 0.2363, 0.7381, 0.2396], ["O", "4a", 0.0441, 0.032, 0.2762], ["N", "4a", 0.0088, 0.4811, 0.7685], ["N", "4a", 0.2477, 0.7599, 0.0267]], "relaxed_in": "r²SCAN", "starting_structure": "a calculated one from the Open Quantum Materials Database"}, "values": {"band_gap_eV": 2.0, "gap_type": "direct", "valence_top_at": "Γ", "conduction_bottom_at": "Γ", "least_direct_gap_eV": 2.0, "band_gap_with_spin_orbit_eV": 1.98, "least_direct_gap_with_spin_orbit_eV": 1.98}, "ground_state": {"method": "r²SCAN", "program": "dft", "energy_above_hull_meV_per_atom": 6, "band_gap_eV": 1.34, "band_gap_with_spin_orbit_eV": 1.32, "magnetic_order": "none"}, "notes_on_the_results": {"notes": ["The valence bands are as high at the zone-boundary point k = (0.5, 0.5, 0), to within 0.01 eV.", "The remaining notes are on the crystal's structure and ground state.", "The crystal lies 6 meV per atom above another structure of this formula, one from OQMD in space group P1."]}, "run_times": {"this_property": ["HSE06 single point with band energies, 2 runs (20 atoms, bands at 1 k-point): 13 s (18 k-points) and 44 s (64 k-points) on 16 vCPUs (AMD EPYC).", "HSE06+SOC single point with band energies (20 atoms, 18 k-points, bands at 1 k-point): 83 s on 16 vCPUs (AMD EPYC).", "Together these used 37 vCPU-minutes."]}}